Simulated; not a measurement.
{"formula": "ReO2", "space_group": "P2_1/c", "property": "relaxed structure and formation energy", "method": {"name": "r²SCAN", "program": "our DFT code", "known_error": "On oxides and halides in our tests, it missed measured formation enthalpies by 0.07 eV per atom and volumes by 1% on average. Its competing phases and elements may have used any of our builds. Put on one zero, their energies agreed within 0.13 meV per atom in nine of ten, but about one magnetic run in fifty ended in another state."}, "notes": ["A learned potential took the relaxation's first steps, and DFT finished it. No distortion of lower symmetry was looked for, except any that an order of spins or orbitals brings, so the crystal may be unstable against one.", "The values with spin–orbit coupling rest on a further run, with no atom moved and the spins started along c. All the others leave it out. In our tests on six compounds, our DFT code and VASP differed by 0.01 eV per atom on average in the coupling's effect on the formation energy.", "The hull is built from a list of measured and predicted phases of these elements, in the same method. Most of those were relaxed by a learned potential and then loosely by DFT, which in a few left the potential's cell as it was.", "In our tests the cohesive energies of 22 transition metals missed by 0.4 eV per atom on average, and a compound carries its elements' errors in proportion.", "A label such as O1 counts that element's sites, in the structure's order.", "The formation energy is relative to hcp Re and O₂ molecules.", "Without a U, r²SCAN can turn an insulating oxide or halide with moments into a metal.", "The magnetic orders were compared without spin–orbit coupling, which is strong on Re, and can change which is lowest.", "r²SCAN can give a metal moments that are too large, or that the real one lacks, and can choose the wrong order."], "caution": "Some of these results are doubtful; see the notes after them.", "structure": {"cell": {"a": 5.503, "b": 4.882, "c": 5.571, "beta": 119.62}, "sites": [["Re", "4e", 0.2324, 0.0071, 0.2149], ["O", "4e", 0.1197, 0.6995, 0.37], ["O", "4e", 0.3887, 0.1818, 0.5941]], "relaxed_in": "r²SCAN", "before_relaxation": {"source": "a calculated one from the Materials Project", "space_group": "P2_1/c", "cell": {"a": 5.603, "b": 4.881, "c": 5.662, "beta": 119.97}, "sites": [["Re", "4e", 0.2326, 0.0046, 0.2193], ["O", "4e", 0.1073, 0.7233, 0.3805], ["O", "4e", 0.3949, 0.1988, 0.5884]]}}, "values": {"formation_energy_eV_per_atom": -1.558, "energy_above_hull_meV_per_atom": 86, "cohesive_energy_eV_per_atom": 5.97, "band_gap_eV": 0.0, "states_at_fermi_level_per_eV_per_atom": 0.09, "unenhanced_sommerfeld_coefficient_mJ_per_K2_per_mol_of_atoms": 0.21, "density_g_per_cm3": 11.14, "volume_Å3_per_atom": 10.84, "magnetic_order": "antiferromagnetic", "kind_of_order_is_decided_in_this_method": true, "net_moment_μB_per_formula_unit": 0.0, "formation_energy_with_spin_orbit_eV_per_atom": -1.539, "band_gap_with_spin_orbit_eV": 0.0, "states_at_fermi_level_with_spin_orbit_per_eV_per_atom": 0.13, "dimensions_of_bonding": 3, "is_polar": false, "nearest_neighbours_Å": {"Re–O": 1.98}, "neighbours": {"Re": "6 O at 1.98 to 2.03 Å and 1 Re at 2.50 Å [ReO₆ octahedron, angles 81 to 102°]", "O1": "3 Re (2 at 1.98 and 1 at 1.99 Å)", "O2": "3 Re (1 at 2.02 and 2 at 2.03 Å)"}, "lowest_mixture_of_other_formulas": [{"formula": "ReO3", "space_group": "Pm-3m", "share_of_atoms": 0.889, "formation_energy_eV_per_atom": -1.765, "structure_is_from": "the Materials Project"}, {"formula": "Re", "share_of_atoms": 0.111}], "energy_above_that_mixture_meV_per_atom": 11}, "measured": ["Measured: density 11.4 g/cm³ (distorted rutile).", "Measured: formation enthalpy -1.495 eV/atom (monoclinic, 298 K).", "Measured: formation enthalpy -432.6 kJ/mol (monoclinic, 298 K).", "Measured on ReO2 (Pbcn): volume 10.41 Å³/atom (diffraction)."], "notes_on_the_results": {"notes": ["The states at the Fermi level are averaged over about 0.1 eV. Its bands overlap so little that this average may be what gives it most of them, so they and the Sommerfeld coefficient are only rough.", "Through its 6 O, Re shares edges with 2 Re, and corners with 8 Re (Re–O–Re 129 to 143°).", "The crystal lies 86 meV per atom above another structure of this formula, a measured one (COD 9009092) in space group Pbcn. That structure has a formation energy of −1.644 eV per atom and 10.4 Å³ per atom, and is listed with 12 atoms in its primitive cell. On its own mesh of k-points, that structure's gap is 0.2 eV in r²SCAN (a full calculation may find another magnetic order, and a gap that differs by about 1 eV).", "Any gap is under 0.05 eV, as the valence and conduction bands touch or nearly do.", "With spin–orbit coupling it has no gap, as the valence and conduction bands overlap by at least 0.06 eV. Without it there is none, as they overlap by at least 0.02 eV. The two overlaps come from different k-points, so a change in them needn't all be the coupling's."]}, "run_times": {"relaxation_and_ground_state": ["Our DFT code, r²SCAN single point, 2 runs (12 atoms): 9 s (64 k-points, spin-polarised) and 12 s (216 k-points, light settings) on 4 vCPUs (AMD EPYC).", "Our DFT code, r²SCAN single point, 27 runs (spin-polarised): from 7 s (12 atoms, 216 k-points, light settings) to 44 s (24 atoms, 360 k-points) on 16 vCPUs (AMD EPYC), summing to 6.7 min.", "Our DFT code, r²SCAN relaxation, 5 runs (spin-polarised): from 31 s (12 atoms, 288 k-points, 8 steps) to 51 s (24 atoms, 168 k-points, 7 steps) on 16 vCPUs (AMD EPYC), summing to 3.4 min.", "Our DFT code, r²SCAN single point with band energies, 3 runs (24 atoms, 336 k-points, spin-polarised): from 26 s (bands at 19 k-points) to 52 s (bands at 252 k-points) on 16 vCPUs (AMD EPYC), summing to 1.8 min.", "Our DFT code, r²SCAN single point with density of states (24 atoms, 72 k-points, 576-point k-mesh for the density of states, spin-polarised): 63 s on 16 vCPUs (AMD EPYC).", "Our DFT code, r²SCAN+SOC single point with density of states (24 atoms, 72 k-points, 576-point k-mesh for the density of states): 1.8 min on 16 vCPUs (AMD EPYC).", "Our DFT code, r²SCAN+SOC single point with band energies (24 atoms, 72 k-points, bands at 15 k-points): 55 s on 16 vCPUs (AMD EPYC).", "Together these used 4.2 vCPU-hours."]}}